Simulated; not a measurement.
{"title": "an adsorbed NbBr₃ taking Br from the terrace, and leaving as NbBr₄, on Nb(110) with 1 Br on the cell's terrace", "sort": "a metal adatom's uptake of a ligand, and its desorption", "process": "chemical etching, by neutral molecules or atoms in a vacuum, with no ions, light or solvent", "equation": "*NbBr₃ + *Br → NbBr₄(g)", "notation": "A star marks an atom or group that is bound to the metal, and (g) one molecule in the gas. The adatom is written with every ligand that touches it, whether or not that also touches the terrace.", "surface": "Nb(110), with one Nb adatom as *NbBr₃, and 1 further Br on the terrace in each cell (0.8 per nm²). A learned potential relaxed 240 arrangements, and DFT 3 of the lowest that have just those ligands on the adatom, a further Br near it and a whole terrace. The lowest that kept those ligands and the terrace in DFT is used, and another form may be lower.", "series": [{"series": "A metal's adatom takes a ligand from the terrace and desorbs (the element that it takes: Br; the atoms of that element that it already has: 3; its other ligands, which are O atoms: 0; the atoms of that element on the cell's terrace: 1)", "what_changes": "the metal and its face", "here": "Nb on Nb(110)"}, {"series": "A metal's adatom takes a ligand from the terrace and desorbs (the metal and its face: Nb on Nb(110); the atoms of that element that it already has: 3; its other ligands, which are O atoms: 0; the atoms of that element on the cell's terrace: 1)", "what_changes": "the element that it takes", "here": "Br"}, {"series": "A metal's adatom takes a ligand from the terrace and desorbs (the metal and its face: Nb on Nb(110); the element that it takes: Br; its other ligands, which are O atoms: 0; the atoms of that element on the cell's terrace: 1)", "what_changes": "the atoms of that element that it already has", "here": 3}, {"series": "A metal's adatom takes a ligand from the terrace and desorbs (the metal and its face: Nb on Nb(110); the element that it takes: Br; the atoms of that element that it already has: 3; its other ligands, which are O atoms: 0)", "what_changes": "the atoms of that element on the cell's terrace", "here": 1}], "method": {"slab": "The slab was cut from the bulk crystal, with 4 atomic layers. The lowest 2 are held at the bulk's places. For this record DFT relaxed all but the 32 held atoms of the slab's 69 (Nb₆₅Br₄), in a periodic cell of 11.41 by 11.41 Å at 109° (1.23 nm²) that is 22.5 Å high.", "dft": "Plane-wave PAW DFT, with a cutoff of 510 eV (around which the plane waves fade out), a 3×3 mesh of k-points centred on Γ, Gaussian smearing of 0.2 eV and a dipole correction. Each gas is one molecule in a box, at the same cutoff. Structures were converged on r²SCAN+rVV10's own forces, to 0.03 eV/Å unless a doubt says otherwise, by our optimiser, in which a learned potential only chooses the next point. Each energy is then a single point with a search for lower electronic states, magnetic ones included. The values in rev-vdW-DF2 and RPBE are such single points on r²SCAN+rVV10's structures, and not those methods' own minima or saddles. RPBE has no dispersion term, so can put a state that dispersion binds, as it does a large adsorbed molecule, far too high.", "search": "Paths were searched with the potential PET-MAD (PET-MAD-S 1.6, learned from r²SCAN without spin), with D3(BJ) added. From 2 choices of reacting atoms it relaxed 108 poses with the bonds half made, tried to climb from 1 of them to saddles, and drove the bonds from 26 other starts, and found 3 paths, repeats included. The choices were of these sorts: with Br pulled along the terrace; with Br pulled off the terrace. 3 of the lowest paths were then tried in DFT. The record gives the lowest, preferring those without side reactions. Each saddle has a negative curvature in DFT, and was followed down on both sides. A lower path, or another reaction altogether, may exist. Beside those counts, a second search from 20 new starts, with another learned potential, offered DFT one further path. Lastly, a learned potential tried 245 hops, turns and uptakes, in search of a lower route, with any minima that the terrace's symmetry or an exchange of like atoms relates taken as one. That gave none that DFT confirmed as clearly lower.", "zero_point_terms": "They are harmonic, from the vibrations of 9 atoms at and around the reacting bonds, with all the others held.", "warnings": "The optimiser's points go through the program's interface for dynamics, which can warn of a trajectory's energy whenever the search jumps to an unrelated structure. A real change of electronic state at a given structure shows against its single point, and is then listed as a doubt."}, "known_errors": ["This sort of step hasn't been checked against measurements. In a related check of 14 measured bonds of H, O, Cl and I atoms to metals, r²SCAN+rVV10 overbound by a mean 12% (28% in the four with a halogen), where RPBE erred by 5%.", "In 25 such steps whose site and path were searched again, from other seeds and harder, the barrier moved by a mean 0.09 eV (16%). It fell by 0.1 to 0.2 eV in four, and rose by 0.1 to 0.5 eV in six. ", "Energies are electronic ones, extrapolated to no smearing, with no zero-point, thermal or entropy terms and no spin–orbit coupling. They hold for this slab and coverage, and the slab's size wasn't varied for this case.", "The adatom stands for one that a step edge, an ion or earlier etching has supplied, and the cost of making it isn't included. Real metals often etch through a thicker reacted layer, or as dimers and trimers, which weren't calculated."], "doubts": ["The leaving molecule has an open shell, for which semilocal DFT without spin–orbit coupling is less sure. That bears only on the energies to the gas."], "reacting_bonds": {"mechanism_searched": "The adatom binds one more Br, which may also stay bound to the terrace. The path ends at the adsorbed NbBr₄, if that has a minimum, and the desorption is then given only as an energy.", "bonds_to_form": ["Nb65–Br69"], "bonds_free_to_break_or_stay": ["Nb61–Br69", "Nb64–Br69", "Nb57–Br69", "Nb60–Br69"]}, "outcome": "One saddle was found on the path. The step's largest rise is from the surface before the step to the products apart. The barrier's saddle is that of the approach across the terrace, with the new bond's atoms still 3.9 Å apart. At the path's end the new ligand is on 3 terrace atoms.", "values": [{"quantity": "barrier", "definition": "The energy of the saddle less that of the surface before the step.", "eV": {"r²SCAN+rVV10": 0.49, "rev-vdW-DF2": 0.47, "RPBE": 0.48}, "agreement": "The slab's 2 methods with dispersion span 0.02 eV, or 4% of r²SCAN+rVV10's value.", "zero_point_term_to_add_eV": {"r²SCAN+rVV10": 0.0}}, {"quantity": "reverse barrier", "definition": "The energy of the saddle less that of the path's end.", "eV": {"r²SCAN+rVV10": 0.21, "rev-vdW-DF2": 0.2, "RPBE": 0.19}, "agreement": "The slab's 2 methods with dispersion span 0.01 eV, or 5% of r²SCAN+rVV10's value.", "zero_point_term_to_add_eV": {"r²SCAN+rVV10": 0.0}}, {"quantity": "largest rise", "definition": "Each method's own largest rise from one state to a later one, between the reactants and the products, among the states that it calculated. In r²SCAN+rVV10 it's from the surface before the step to the products apart.", "eV": {"r²SCAN+rVV10": 6.93, "rev-vdW-DF2": 6.28, "RPBE": 4.1}, "agreement": "The slab's 2 methods with dispersion span 0.65 eV, or 9% of r²SCAN+rVV10's value.", "zero_point_term_to_add_eV": {"r²SCAN+rVV10": -0.02}}, {"quantity": "reaction energy", "definition": "The energy of the products apart less that of the surface before the step. It's negative where the step releases energy. The surface after was relaxed from this path's end, and may not be in its lowest form.", "eV": {"r²SCAN+rVV10": 6.93, "rev-vdW-DF2": 6.28, "RPBE": 4.1}, "agreement": "The slab's 2 methods with dispersion agree on the sign, and span 0.65 eV, or 9% of r²SCAN+rVV10's value. RPBE, without dispersion, has the same sign as r²SCAN+rVV10.", "zero_point_term_to_add_eV": {"r²SCAN+rVV10": -0.02}}, {"quantity": "reaction energy before anything leaves", "definition": "The energy of the path's end less that of the surface before the step. The path's end may not be the adsorbed product's lowest form.", "eV": {"r²SCAN+rVV10": 0.28, "rev-vdW-DF2": 0.28, "RPBE": 0.3}, "agreement": "The slab's 2 methods with dispersion agree on the sign, and span 0.00 eV, or 0% of r²SCAN+rVV10's value. RPBE, without dispersion, has the same sign as r²SCAN+rVV10.", "zero_point_term_to_add_eV": {"r²SCAN+rVV10": 0.0}}, {"quantity": "desorption energy of what leaves", "definition": "The energy of the products apart less that of the path's end. It includes the surface's relaxation afterwards, and no barrier to it was searched for. The path's end may not be the adsorbed product's lowest form.", "eV": {"r²SCAN+rVV10": 6.65, "rev-vdW-DF2": 6.0, "RPBE": 3.8}, "agreement": "The slab's 2 methods with dispersion agree on the sign, and span 0.65 eV, or 10% of r²SCAN+rVV10's value. RPBE, without dispersion, has the same sign as r²SCAN+rVV10.", "zero_point_term_to_add_eV": {"r²SCAN+rVV10": -0.02}}, {"quantity": "reaction energy to the lowest adsorbed product found", "definition": "The energy of the lowest adsorbed product of a separate search, to which no path was calculated, less that of the surface before the step. In it the adatom is on 4 terrace atoms, and has Br at 2.69 Å (on 3 terrace atoms), Br at 2.69 Å (on 3 terrace atoms), Br at 2.69 Å (on 3 terrace atoms) and Br at 2.70 Å (on 3 terrace atoms).", "eV": {"r²SCAN+rVV10": 0.2, "rev-vdW-DF2": 0.22, "RPBE": 0.27}, "agreement": "The slab's 2 methods with dispersion agree on the sign, and span 0.02 eV, or 10% of r²SCAN+rVV10's value. RPBE, without dispersion, has the same sign as r²SCAN+rVV10."}, {"quantity": "desorption energy from the lowest adsorbed product found", "definition": "The energy of the products apart less that of this adsorbed product. No barrier to it was searched for.", "eV": {"r²SCAN+rVV10": 6.73, "rev-vdW-DF2": 6.07, "RPBE": 3.83}, "agreement": "The slab's 2 methods with dispersion agree on the sign, and span 0.66 eV, or 10% of r²SCAN+rVV10's value. RPBE, without dispersion, has the same sign as r²SCAN+rVV10."}], "rate_constants": {"about": "log₁₀ of rates in s⁻¹ over one saddle at one site, by harmonic transition-state theory. Each takes its method's energies, and r²SCAN+rVV10's quantum vibrations of the atoms that the zero-point terms cover, with those under 50 cm⁻¹ raised to that. The spread is that of the methods with dispersion. It isn't the whole error, since tunnelling, other paths, anharmonic motion and the other atoms' entropy are left out. None is given where a barrier is too low for the theory, or from a molecule that the method binds by under 3kT. They haven't been checked against measurements, and aren't rates of growth or etching.", "tables": [{"of": "From the surface before the step over the saddle. The products lie above this saddle, so the whole step can be far slower.", "rates": [{"celsius": 25, "log10_per_second": {"r²SCAN+rVV10": 4.0, "rev-vdW-DF2": 4.3, "RPBE": 4.1}, "spread_in_decades": 0.3}, {"celsius": 250, "log10_per_second": {"r²SCAN+rVV10": 7.6, "rev-vdW-DF2": 7.7, "RPBE": 7.6}, "spread_in_decades": 0.1}, {"celsius": 600, "log10_per_second": {"r²SCAN+rVV10": 9.5, "rev-vdW-DF2": 9.5, "RPBE": 9.5}, "spread_in_decades": 0.0}]}, {"of": "Backwards from the path's end over the saddle.", "rates": [{"celsius": 25, "log10_per_second": {"r²SCAN+rVV10": 8.8, "rev-vdW-DF2": 8.9, "RPBE": 9.1}, "spread_in_decades": 0.1}, {"celsius": 250, "log10_per_second": {"r²SCAN+rVV10": 10.2, "rev-vdW-DF2": 10.3, "RPBE": 10.4}, "spread_in_decades": 0.1}, {"celsius": 600, "log10_per_second": {"r²SCAN+rVV10": 11.0, "rev-vdW-DF2": 11.1, "RPBE": 11.2}, "spread_in_decades": 0.1}]}]}, "states": {"about": "All of these are r²SCAN+rVV10's, unless a key names another method. An atom's number is its place in the cell, and a bonded neighbour is any atom within about 1.3 times the sum of the covalent radii, which at a saddle can be a mere contact. Energies count from the surface before the step, with any arriving gas far away. An imaginary wavenumber is from DFT's curvature along a direction that the optimiser's model gave, so its size is a lower limit. Atoms' moments are Hirshfeld's. Where a molecule has no bound empty level, its LUMO is a state of its box. A d band's centre is taken from 10 eV below the Fermi level to 5 eV above. The dipole is the whole cell's, and is positive where its positive end is on top.", "in_order": [{"state": "the surface before the step", "is": "a minimum", "energy_eV": 0.0, "lengths_Å": {"Nb65–Br69": 5.23, "Nb61–Br69": 2.67, "Nb64–Br69": 2.98, "Nb57–Br69": 3.12, "Nb60–Br69": 2.68}, "bonded_neighbours_Å": {"Nb57": "10 Nb at 2.81 to 3.33, Br69 3.12", "Nb60": "Br69 2.68, 10 Nb at 2.70 to 3.52", "Nb61": "Br69 2.67, 10 Nb at 2.75 to 3.52", "Nb64": "10 Nb at 2.79 to 3.30, Br69 2.98", "Nb65": "Nb49 2.60, Nb54 2.61, Nb50 2.68, Nb53 3.38, Br66 2.78, Br68 2.84, Br67 2.87", "Br69": "Nb61 2.67, Nb60 2.68, Nb64 2.98, Nb57 3.12"}, "bader_charges_e": {"Nb57": 0.07, "Nb60": 0.08, "Nb61": 0.1, "Nb64": 0.07, "Nb65": 0.42, "Br69": -0.67}, "work_function_eV": 3.93, "d_band_centres_from_the_fermi_level_eV": {"Nb57": 0.63, "Nb60": 0.58, "Nb61": 0.58, "Nb64": 0.66, "Nb65": 0.45}, "dipole_e_Å": 0.53}, {"state": "the path's start", "is": "a minimum", "energy_eV": 0.0, "lengths_Å": {"Nb65–Br69": 5.25, "Nb61–Br69": 2.67, "Nb64–Br69": 3.01, "Nb57–Br69": 3.09, "Nb60–Br69": 2.67}}, {"state": "the saddle", "is": "a saddle", "energy_eV": 0.49, "lengths_Å": {"Nb65–Br69": 3.91, "Nb61–Br69": 2.68, "Nb64–Br69": 2.65, "Nb57–Br69": 4.33, "Nb60–Br69": 3.73}, "angles_deg": {"Nb61–Br69–Nb65": 82, "Nb64–Br69–Nb65": 106, "Nb57–Br69–Nb65": 113, "Nb60–Br69–Nb65": 139}, "imaginary_wavenumber_per_cm": 46, "bonded_neighbours_Å": {"Nb57": "10 Nb at 2.69 to 3.33", "Nb60": "10 Nb at 2.76 to 3.36", "Nb61": "Br69 2.68, 10 Nb at 2.69 to 3.37", "Nb64": "Br69 2.65, 10 Nb at 2.73 to 3.34", "Nb65": "Nb49 2.55, Nb54 2.63, Nb50 3.01, Nb53 3.06, Br67 2.71, Br66 2.72, Br68 2.76", "Br69": "Nb64 2.65, Nb61 2.68, Nb49 3.21"}, "bader_charges_e": {"Nb57": -0.07, "Nb60": -0.06, "Nb61": 0.13, "Nb64": 0.14, "Nb65": 0.47, "Br69": -0.67}, "work_function_eV": 3.9, "dipole_e_Å": 0.55, "other_bonds_since_the_reactants": "Nb49–Br69 and Nb54–Br67 formed"}, {"state": "the path's end", "is": "a minimum", "energy_eV": 0.28, "lengths_Å": {"Nb65–Br69": 2.94, "Nb61–Br69": 2.81, "Nb64–Br69": 2.84, "Nb57–Br69": 4.81, "Nb60–Br69": 4.4}, "bonded_neighbours_Å": {"Nb57": "10 Nb at 2.65 to 3.34", "Nb60": "10 Nb at 2.78 to 3.31", "Nb61": "10 Nb at 2.65 to 3.37, Br69 2.81", "Nb64": "10 Nb at 2.75 to 3.32, Br69 2.84", "Nb65": "Nb49 2.53, Nb53 2.78, Nb54 2.78, Nb50 3.45, Br68 2.72, Br67 2.78, Br66 2.85, Br69 2.94", "Br69": "Nb49 2.80, Nb61 2.81, Nb64 2.84, Nb65 2.94"}, "bader_charges_e": {"Nb57": -0.07, "Nb60": -0.11, "Nb61": 0.08, "Nb64": 0.05, "Nb65": 0.6, "Br69": -0.69}, "work_function_eV": 3.92, "dipole_e_Å": 0.54, "other_bonds_since_the_reactants": "Nb49–Br69, Nb54–Br67 and Nb56–Br66 formed, and Nb49–Br66, Nb50–Nb65 and Nb51–Br67 parted"}, {"state": "the surface after the step", "is": "a minimum", "bonded_neighbours_Å": {"Nb57": "10 Nb at 2.77 to 3.29", "Nb60": "10 Nb at 2.77 to 3.29", "Nb61": "10 Nb at 2.77 to 3.29", "Nb64": "10 Nb at 2.78 to 3.29"}, "bader_charges_e": {"Nb57": -0.11, "Nb60": -0.11, "Nb61": -0.11, "Nb64": -0.11}, "work_function_eV": 4.67, "dipole_e_Å": 0.04}, {"state": "the leaving gas", "is": "a molecule of NbBr₄", "lengths_Å": {"Nb65–Br69": 2.42}, "bonded_neighbours_Å": {"Nb65": "Br68 2.42, Br67 2.42, Br69 2.42, Br66 2.42", "Br69": "Nb65 2.42"}, "bader_charges_e": {"Nb65": 1.88, "Br69": -0.47}, "moments_muB": {"molecule": 1.0, "Nb65": 0.82}, "homo_lumo_gap_eV": {"r²SCAN+rVV10": 0.57}}]}, "structures": {"about": "Positions in Å of the reacting groups and the atoms that hold them, with the vacuum along +z. The minima and saddles are r²SCAN+rVV10's. The slab is periodic in its plane, so two bonded atoms may be printed a cell apart.", "the path's start": "Nb49 3.73 5.41 12.85; Nb50 2.78 8.06 12.92; Nb51 1.80 10.83 12.97; Nb52 4.74 2.63 12.95; Nb53 6.74 5.34 13.04; Nb54 5.71 8.12 12.85; Nb55 4.77 10.81 13.00; Nb56 7.67 2.62 12.89; Nb57 9.58 5.35 12.98; Nb58 8.65 8.07 12.92; Nb60 -0.97 2.58 12.96; Nb61 0.99 5.51 12.97; Nb64 1.89 2.67 12.95; Nb65 4.38 7.01 14.80; Br66 5.12 4.35 15.08; Br67 3.36 9.67 15.10; Br68 7.20 7.21 15.09; Br69 0.09 3.99 14.97", "the saddle": "Nb49 3.74 5.33 12.93; Nb50 2.78 8.02 12.96; Nb51 1.85 10.80 12.92; Nb52 4.76 2.56 12.91; Nb53 6.69 5.38 13.02; Nb54 5.72 8.11 12.96; Nb55 4.78 10.87 12.92; Nb56 7.70 2.64 12.93; Nb57 9.57 5.40 12.93; Nb58 8.61 8.13 12.92; Nb60 -0.95 2.68 12.90; Nb61 0.85 5.51 12.97; Nb64 1.94 2.57 12.97; Nb65 4.65 6.68 14.90; Br66 5.39 4.07 15.09; Br67 4.00 9.31 15.06; Br68 7.36 7.12 15.10; Br69 1.69 4.13 15.10", "the path's end": "Nb49 3.77 5.34 12.76; Nb50 2.72 8.08 12.93; Nb51 1.82 10.82 12.90; Nb52 4.76 2.59 13.00; Nb53 6.70 5.34 13.01; Nb54 5.72 8.00 12.98; Nb55 4.78 10.77 12.96; Nb56 7.70 2.61 12.98; Nb57 9.62 5.34 12.93; Nb58 8.61 8.11 12.91; Nb60 -0.90 2.64 12.89; Nb61 0.86 5.45 12.95; Nb64 1.93 2.66 12.99; Nb65 4.84 6.19 14.89; Br66 6.09 3.64 15.17; Br67 4.13 8.87 15.12; Br68 7.41 7.04 15.10; Br69 2.43 4.51 15.08"}, "run_times": ["search for an adatom's site with the learned potential PET-MAD and D3(BJ), 2 runs (69 atoms): 368 to 869 s each on 16 vCPUs (AMD EPYC, Intel Xeon).", "r²SCAN+rVV10 relaxation, with the learned potential PET-MAD choosing the steps, 8 runs (64 to 69 atoms): 165 to 392 s each on 16 vCPUs (AMD EPYC, Intel Xeon).", "r²SCAN+rVV10 single point, with a search for lower electronic states, 11 runs (64 to 69 atoms): 764 to 1,810 s each on 16 vCPUs (AMD EPYC, Intel Xeon).", "r²SCAN+rVV10 relaxations of a molecule in the DFT code, from several shapes and spins (5 atoms): 733 s on 8 vCPUs (AMD EPYC).", "search for the step's paths with the learned potential PET-MAD and D3(BJ) (69 atoms): 1,040 s on 16 vCPUs (AMD EPYC).", "starts for a second search with the learned potential PET-MAD and D3(BJ) (69 atoms): 417 s on 8 vCPUs (AMD EPYC).", "searches for saddles and their ends with a learned potential, and not DFT, 6 runs (69 atoms): 21 to 91 s each on one shared H100.", "single points on a second search's paths with the learned potential PET-MAD and D3(BJ) (69 atoms): 62 s on 4 vCPUs (AMD EPYC).", "r²SCAN+rVV10 search for saddles and their ends in the DFT code, with the learned potential PET-MAD choosing the steps (69 atoms): 1,685 s on 16 vCPUs (Intel Xeon).", "r²SCAN+rVV10 relaxation of a molecule in the DFT code, with the learned potential PET-MAD choosing the steps, 2 runs (5 atoms): 171 to 182 s each on 16 vCPUs (AMD EPYC, Intel Xeon).", "r²SCAN+rVV10 single point of a molecule in the DFT code, with a search for lower electronic states, 2 runs (5 atoms): 41 to 55 s each on 16 vCPUs (AMD EPYC).", "rev-vdW-DF2 single point of a molecule in the DFT code, with a search for lower electronic states (5 atoms): 36 s on 16 vCPUs (AMD EPYC).", "RPBE single point of a molecule in the DFT code, with a search for lower electronic states (5 atoms): 14 s on 16 vCPUs (AMD EPYC).", "rev-vdW-DF2 single point, with a search for lower electronic states, 2 runs (69 atoms): 381 to 522 s each on 16 vCPUs (AMD EPYC, Intel Xeon).", "RPBE single point, with a search for lower electronic states, 2 runs (69 atoms): 256 to 419 s each on 16 vCPUs (AMD EPYC).", "rev-vdW-DF2 single points on 3 structures in the DFT code, with a search for lower electronic states (69 atoms): 1,285 s on 16 vCPUs (AMD EPYC).", "RPBE single points on 3 structures in the DFT code, with a search for lower electronic states (69 atoms): 1,248 s on 16 vCPUs (AMD EPYC).", "r²SCAN+rVV10 force constants by finite differences in the DFT code, 5 runs (5 to 69 atoms): 186 to 2,185 s each on 16 vCPUs (AMD EPYC, Intel Xeon).", "relaxations with a learned potential, and not DFT (69 atoms): 1 s on one shared H100.", "r²SCAN+rVV10 rough relaxation of a proposed saddle across its mode in the DFT code, with the learned potential PET-MAD choosing the steps, 4 runs (69 atoms): 147 to 217 s each on 16 vCPUs (AMD EPYC 9755)."]}